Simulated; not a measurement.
{"series": "Permittivity and gap: a (hkl) superlattice of perovskite SrTiO₃ and SrZrO₃, with 2 and 2 planes of cations in turn, stress-free", "what_changes": "the layers' plane", "about": "These values are gathered from the members' own records, and the series may have further members that aren't given here. A pair of members is compared in the methods that have both. The methods disagree on it if two put it in opposite orders, each by more than any stated margin, and it's otherwise too close to tell if one is within that margin. Signs are counted likewise. A percentage is null where the mean size is within the margin. Agreement between methods doesn't show that they're right.", "quantities": [{"quantity": "1000 over the static permittivity normal to the layers", "methods_and_checks": ["DFT in VASP at 0 K, in small ordered cells, from structures that the learned potential PET-MAD proposed. Each functional has its own relaxations. A ferroelectric cell's permittivity is that of one frozen domain. So a dopant or strain that makes it more polar can lower it here, and yet raise it at room temperature, by bringing the Curie point nearer. No such permittivity has a check against measurements. Of the checks against measurements that bear on such cells, r²SCAN+rVV10 passed 2 and missed 2, as the members' records say. None was of a superlattice. Undoped SrTiO₃ is slightly ferroelectric here in r²SCAN+rVV10 and PBEsol, but not in the LDA, so a change that undoes this can raise its permittivity. The real crystal isn't polar even when cold, because of its ions' quantum motion, which is left out here."], "members": [{"member": "(001)", "note": "By formal charges, its ions' shifts give a polarisation in µC/cm² of 13 in r²SCAN+rVV10, 13.9 in PBEsol and 11.9 in the LDA. Its own record lists a doubt.", "r²SCAN+rVV10": 20.1, "PBEsol": 17.8, "LDA": 18.7}, {"member": "(110)", "note": "By formal charges, its ions' shifts give a polarisation in µC/cm² of 12.7 in r²SCAN+rVV10, 13.2 in PBEsol and 11.5 in the LDA. Its own record lists a doubt.", "r²SCAN+rVV10": 14.0, "PBEsol": 12.1, "LDA": 13.8}, {"member": "(111)", "r²SCAN+rVV10": 12.7, "PBEsol": 10.9, "LDA": 14.1}], "agreement": {"margin": 0.4, "all methods": {"on_each_member's_sign": {"agree": 3, "disagree": 0}, "on_each_pair's_order": {"agree": 2, "disagree": 0, "too_close_to_tell": 1}}, "PBEsol against r²SCAN+rVV10": {"on_each_member's_sign": {"agree": 3, "disagree": 0}, "on_each_pair's_order": {"agree": 3, "disagree": 0}, "mean_difference": -2.0, "mean_absolute_difference_as_percent_of_the_mean_size": 12.8, "mean_absolute_difference_in_changes_between_members_as_percent_of_their_mean_size": 6.8}, "LDA against r²SCAN+rVV10": {"on_each_member's_sign": {"agree": 3, "disagree": 0}, "on_each_pair's_order": {"agree": 2, "disagree": 0, "too_close_to_tell": 1}, "mean_difference": -0.0667, "mean_absolute_difference_as_percent_of_the_mean_size": 6.4, "mean_absolute_difference_in_changes_between_members_as_percent_of_their_mean_size": 37.8}}}, {"quantity": "1000 over the mean static permittivity", "methods_and_checks": ["DFT in VASP at 0 K, in small ordered cells, from structures that the learned potential PET-MAD proposed. Each functional has its own relaxations. A ferroelectric cell's permittivity is that of one frozen domain. So a dopant or strain that makes it more polar can lower it here, and yet raise it at room temperature, by bringing the Curie point nearer. No such permittivity has a check against measurements. Of the checks against measurements that bear on such cells, r²SCAN+rVV10 passed 2 and missed 2, as the members' records say. None was of a superlattice. Undoped SrTiO₃ is slightly ferroelectric here in r²SCAN+rVV10 and PBEsol, but not in the LDA, so a change that undoes this can raise its permittivity. The real crystal isn't polar even when cold, because of its ions' quantum motion, which is left out here."], "members": [{"member": "(001)", "note": "By formal charges, its ions' shifts give a polarisation in µC/cm² of 13 in r²SCAN+rVV10, 13.9 in PBEsol and 11.9 in the LDA. Its own record lists a doubt.", "r²SCAN+rVV10": 24.7, "PBEsol": 23.0, "LDA": 23.0}, {"member": "(110)", "note": "By formal charges, its ions' shifts give a polarisation in µC/cm² of 12.7 in r²SCAN+rVV10, 13.2 in PBEsol and 11.5 in the LDA. Its own record lists a doubt.", "r²SCAN+rVV10": 18.5, "PBEsol": 16.4, "LDA": 18.4}, {"member": "(111)", "r²SCAN+rVV10": 8.1, "PBEsol": 6.4, "LDA": 10.6}], "agreement": {"margin": 0.4, "all methods": {"on_each_member's_sign": {"agree": 3, "disagree": 0}, "on_each_pair's_order": {"agree": 3, "disagree": 0}}, "PBEsol against r²SCAN+rVV10": {"on_each_member's_sign": {"agree": 3, "disagree": 0}, "on_each_pair's_order": {"agree": 3, "disagree": 0}, "mean_difference": -1.83, "mean_absolute_difference_as_percent_of_the_mean_size": 10.7, "mean_absolute_difference_in_changes_between_members_as_percent_of_their_mean_size": 2.4}, "LDA against r²SCAN+rVV10": {"on_each_member's_sign": {"agree": 3, "disagree": 0}, "on_each_pair's_order": {"agree": 3, "disagree": 0}, "mean_difference": 0.233, "mean_absolute_difference_as_percent_of_the_mean_size": 8.4, "mean_absolute_difference_in_changes_between_members_as_percent_of_their_mean_size": 25.3}}}, {"quantity": "the permittivity between fields of ±1 MV/cm normal to the layers", "methods_and_checks": ["DFT in VASP at 0 K, in small ordered cells, from structures that the learned potential PET-MAD proposed. Each functional has its own relaxations. Of the checks against measurements that bear on such cells, r²SCAN+rVV10 passed none and missed 1, as the members' records say. None was of a superlattice."], "members": [{"member": "(001)", "note": "Its own record lists a doubt.", "r²SCAN+rVV10": 49.4, "PBEsol": 56.9, "LDA": 53.3}, {"member": "(110)", "note": "Its own record lists a doubt.", "r²SCAN+rVV10": 70.3, "PBEsol": 80.9, "LDA": 71.8}, {"member": "(111)", "r²SCAN+rVV10": 77.4, "PBEsol": 89.9, "LDA": 70.7}], "agreement": {"margin": 2.1, "all methods": {"on_each_member's_sign": {"agree": 3, "disagree": 0}, "on_each_pair's_order": {"agree": 2, "disagree": 0, "too_close_to_tell": 1}}, "PBEsol against r²SCAN+rVV10": {"on_each_member's_sign": {"agree": 3, "disagree": 0}, "on_each_pair's_order": {"agree": 3, "disagree": 0}, "mean_difference": 10.2, "mean_absolute_difference_as_percent_of_the_mean_size": 15.5, "mean_absolute_difference_in_changes_between_members_as_percent_of_their_mean_size": 17.9}, "LDA against r²SCAN+rVV10": {"on_each_member's_sign": {"agree": 3, "disagree": 0}, "on_each_pair's_order": {"agree": 2, "disagree": 0, "too_close_to_tell": 1}, "mean_difference": -0.433, "mean_absolute_difference_as_percent_of_the_mean_size": 6.1, "mean_absolute_difference_in_changes_between_members_as_percent_of_their_mean_size": 37.9}}}, {"quantity": "the gap, in eV", "methods_and_checks": ["DFT in VASP at 0 K, in small ordered cells, from structures that the learned potential PET-MAD proposed. Each functional has its own relaxations, but for the hybrids and any G₀W₀, which are on the r²SCAN+rVV10 structures. Of the checks against measurements that bear on such cells, HSE06 passed 1 and missed none, as the members' records say. None was of a superlattice."], "members": [{"member": "(001)", "note": "Its own record lists a doubt.", "r²SCAN+rVV10": 3.1, "PBEsol": 2.75, "LDA": 2.6, "HSE06": 4.26, "dielectric-dependent hybrid": 4.49}, {"member": "(110)", "note": "Its own record lists a doubt.", "r²SCAN+rVV10": 3.08, "PBEsol": 2.68, "LDA": 2.71, "HSE06": 4.24, "dielectric-dependent hybrid": 4.47}, {"member": "(111)", "r²SCAN+rVV10": 3.01, "PBEsol": 2.61, "LDA": 2.64, "HSE06": 4.15, "dielectric-dependent hybrid": 4.29}], "agreement": {"margin": 0.02, "all methods": {"on_each_member's_sign": {"agree": 3, "disagree": 0}, "on_each_pair's_order": {"agree": 1, "disagree": 2}}, "PBEsol against r²SCAN+rVV10": {"on_each_member's_sign": {"agree": 3, "disagree": 0}, "on_each_pair's_order": {"agree": 2, "disagree": 0, "too_close_to_tell": 1}, "mean_difference": -0.383, "mean_absolute_difference_as_percent_of_the_mean_size": 12.5, "mean_absolute_difference_in_changes_between_members_as_percent_of_their_mean_size": 55.6}, "LDA against r²SCAN+rVV10": {"on_each_member's_sign": {"agree": 3, "disagree": 0}, "on_each_pair's_order": {"agree": 1, "disagree": 1, "too_close_to_tell": 1}, "mean_difference": -0.413, "mean_absolute_difference_as_percent_of_the_mean_size": 13.5, "mean_absolute_difference_in_changes_between_members_as_percent_of_their_mean_size": 144.4}, "HSE06 against r²SCAN+rVV10": {"on_each_member's_sign": {"agree": 3, "disagree": 0}, "on_each_pair's_order": {"agree": 2, "disagree": 0, "too_close_to_tell": 1}, "mean_difference": 1.15, "mean_absolute_difference_as_percent_of_the_mean_size": 37.6, "mean_absolute_difference_in_changes_between_members_as_percent_of_their_mean_size": 22.2}, "dielectric-dependent hybrid against r²SCAN+rVV10": {"on_each_member's_sign": {"agree": 3, "disagree": 0}, "on_each_pair's_order": {"agree": 2, "disagree": 0, "too_close_to_tell": 1}, "mean_difference": 1.35, "mean_absolute_difference_as_percent_of_the_mean_size": 44.2, "mean_absolute_difference_in_changes_between_members_as_percent_of_their_mean_size": 122.2}}}]}